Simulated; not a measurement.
{"fragment": "PO", "formula": "PO", "face": "Al₃Sc(111)", "about": "Part of a survey of atoms and small clusters of C, B, Si and P, some with N or O, which a precursor or co-reactant might leave in the thermal atomic layer deposition of Al3Sc on itself. The slab was cut from the crystal at rev-vdW-DF2's lattice (a = 4.094 Å), and is 7.3 Å thick, with its lowest 50% of atoms held and Al and Sc outermost. In rev-vdW-DF2 it had the lowest surface energy of 9 endings of 5 low-index faces that aren't polar, each in its smallest cell, at chemical potentials midway between those of the film's equilibria with its two neighbouring solids. In rev-vdW-DF2's tests of this slab with Cl, CO and an adatom, a finer k-mesh than the energies' moved an energy of adsorption by up to 0.03 eV (2.3%), a wider cell (where the site was the same) by 0.04 eV (2.8%), and more held layers by 0.11 eV (7.6%), where the percentages are of those energies' mean size.", "method": "Plane-wave PAW DFT. rev-vdW-DF2 made the structures and vibrations, from starts that learned potentials proposed, and r²SCAN+rVV10, optB88-vdW and RPBE are single points on those structures. optB88-vdW is close kin to rev-vdW-DF2, so their agreement shows little, and RPBE has no dispersion, so it binds large fragments too weakly. A star marks what is adsorbed. Each fragment is alone in its cell on a clean face, where a film that grows is crowded and rough. Energies are electronic, with no zero-point energy unless they say so. The slab is Al48Sc16, with its lowest 32 atoms held, in a cell of 1.16 nm² by 22.5 Å, with a dipole correction. Its k-mesh is 2×2 shifted for structures and 3×3 shifted for energies, which are extrapolated from a Gaussian smearing of 0.2 eV. Each energy had a search for lower electronic states. rev-vdW-DF2's also tested for a magnet, and the other methods have spin only where it found one. Free molecules and solids were relaxed in rev-vdW-DF2 too, in cells and meshes of their own, and each method has one cutoff for them and the slab. Atoms count as bonded within 1.22 times the sum of their covalent radii plus 0.1 Å, and hollows of different stacking aren't told apart. Wavenumbers are with the slab held still, so by the reduced mass the stretch of a bond to one of its atoms is too low, by up to about half where that atom is much the lighter.", "search": "The learned potential PET-MAD relaxed 40 starts, which were made by docking it at random sites. It then tried 16 changes to the lowest. Another learned potential relaxed 48 more starts. DFT relaxed 5 of the proposed structures.", "known_errors": ["Against 9 binding energies of H, O and small molecules on Ru, Rh and Ir, derived from measurements, the mean absolute error was 0.33 eV (29% of the mean size) in rev-vdW-DF2, 0.49 (43%) in r²SCAN+rVV10, 0.33 (29%) in optB88-vdW and 0.29 (25%) in RPBE. In rev-vdW-DF2, all of them were too strong. RPBE's error is mostly that of NH₃ and two alkanes, which it binds too weakly or not at all. In rev-vdW-DF2, 7 differences between them of over 0.2 eV (0.61 on average) were 25% off, and 100% had the right sign. So rev-vdW-DF2 missed our pass mark (0.2 eV and 25%, with differences under 50% off and 85% right in sign). Trends between faces are barely tested. No measured case had a halogen, a precursor or a large ligand, or was on Mo or a compound.", "No measured case had B, Si, P, a bare cluster or a C–C scission, and the error in an energy of formation grows with each atom.", "A random 75 early fragments were searched again, about three times as hard and from another seed. In rev-vdW-DF2 that found a state over 0.1 eV lower (3% of a mean formation energy) in 6 of them, by at most 0.8 eV. The larger ones among them had had about 50 to 65 starts on PET-MAD, where later ones have 112."], "first_starts_that_became_something_else_on_PET-MAD": {"O* + P*": 13}, "formation_energy_eV": {"reaction": "H2O(g) + PH3(g) → PO* + 2.5 H2(g)", "rev-vdW-DF2": -1.44, "r²SCAN+rVV10": -1.33, "optB88-vdW": -1.57, "RPBE": -0.67, "range": "0.90 eV, 72% of their mean size (0.24 eV without RPBE)", "signs": "agree"}, "in_rev-vdW-DF2": {"bonded": "O to 1 Al and 1 Sc; P to 2 Al and 1 Sc", "bonds_to_the_slab_Å": {"O1–Al(s)": [1.9], "O1–Sc(s)": [2.11], "P2–Al(s)": [2.35, 2.72], "P2–Sc(s)": [2.66]}, "own_bonds_Å": {"O1–P2": 1.76}, "bader_charge_e": -1.88, "bader_charges_e": {"O1": -1.48, "P2": -0.4}, "work_function_eV": {"clean": 4.43, "with_it": 4.59}, "d_band_centre_of_the_bonded_atoms_when_clean_eV": 1.95, "largest_move_of_a_slab_atom_Å": 0.33, "wavenumbers_cm-1": "128 196 290 303 356 540", "poses_and_their_eV_above_it_on_the_structures_mesh": [["O to 1 Sc; P to 2 Al and 1 Sc", -0.02], ["O to 1 Al and 1 Sc; P to 2 Al and 1 Sc", 0.0], ["O to 1 Sc; P to 2 Al and 1 Sc", 0.04], ["O to 1 Al and 1 Sc; P to 3 Al and 1 Sc", 0.23]], "structure_Å": "O1 0.00 0.00 1.34; P2 -1.72 -0.03 1.71; Sc(s) -0.48 1.39 -0.17; Al(s) 0.97 -1.10 0.14; Al(s) -3.36 1.39 0.07; Al(s) -2.13 -1.27 -0.24"}, "run_times": ["a search for a fragment's poses with the learned potential PET-MAD (66 atoms): 191 s on 16 vCPUs (Intel Xeon).", "relaxations with a learned potential, and not DFT (66 atoms): 9 s on one shared H100.", "rev-vdW-DF2 relaxation of a slab, 6 runs (64 to 66 atoms): 17 to 80 s each on 16 vCPUs (AMD EPYC, Intel Xeon).", "rev-vdW-DF2 single point on a slab, with a search for lower electronic states, 4 runs (64 to 66 atoms): 12 to 151 s each on 16 vCPUs (AMD EPYC, Intel Xeon).", "r²SCAN+rVV10 single point on a slab, with a search for lower electronic states, 2 runs (64 to 66 atoms): 69 to 128 s each on 16 vCPUs (AMD EPYC, Intel Xeon).", "optB88-vdW single point on a slab, with a search for lower electronic states, 2 runs (64 to 66 atoms): 21 to 29 s each on 16 vCPUs (AMD EPYC).", "RPBE single point on a slab, with a search for lower electronic states, 2 runs (64 to 66 atoms): 25 to 34 s each on 16 vCPUs (AMD EPYC, Intel Xeon).", "rev-vdW-DF2 force constants of an adsorbate by finite differences in the DFT code (66 atoms): 76 s on 16 vCPUs (AMD EPYC)."]}